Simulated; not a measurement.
{"series": "The resistivity of O in place of an atom in conductors for wiring (those whose own defects typically add over 60 µΩ·cm per at.%)", "what_changes": "the conductor, and the site in a compound", "about": "These values are gathered from the members' own records, and the series may have further members that aren't given here. A pair of members is compared in the methods that have both. The methods disagree on it if two put it in opposite orders, each by more than any stated margin, and it's otherwise too close to tell if one is within that margin. Signs are counted likewise. A percentage is null where the mean size is within the margin. Agreement between methods doesn't show that they're right.", "quantities": [{"quantity": "the added resistivity in the dilute limit, in µΩ·cm per at.%, as a mean over directions", "methods_and_checks": ["The cold residual resistivity of a lone relaxed defect, by plane-wave PAW DFT, with no spin–orbit coupling. This method passed its lab check on elemental metals. The main method differed from the measured residual resistivities of 67 solutes and vacancies, in 12 elemental metals, by 30% on average, where our limit for passing is 35%. The 6 vacancies were off by a factor of 1.6 on average (5 too high), and the 12 solutes in cobalt by a factor of 1.6 on average (11 too low). The worst was a magnetic solute, too low by a factor of 4.9 in r²SCAN, but within a quarter in three other functionals. The main method differed from 6 less certain values, among them Ru's only two, by a factor of 2.3 on average. We found no measurement for Rh, Ir or a compound."], "members": [{"member": "CoSi: O bound to a vacancy on the Co site", "note": "Its final runs have a smearing of 0.03 eV, in place of our usual 0.1, unless this note says otherwise. Defects add very much in this crystal, as they do in semimetals. The value is only the slope at vanishing concentration, with the pure, cold crystal's Fermi level. A whole at.% would shift and blur the bands, and may add far less, as it may at room temperature. The small cell's value is 25% higher, so the large one's may not have converged. It has a moment only in r²SCAN, and r²SCAN tends to overstate metals' moments. In r²SCAN the program warns that the defect's disturbance fills the supercell.", "r²SCAN": 1040.0, "PBEsol": 993.0, "RPBE": 1010.0}, {"member": "CoSi: O bound to a vacancy on the Si site", "note": "Its final runs have a smearing of 0.03 eV, in place of our usual 0.1, unless this note says otherwise. Defects add very much in this crystal, as they do in semimetals. The value is only the slope at vanishing concentration, with the pure, cold crystal's Fermi level. A whole at.% would shift and blur the bands, and may add far less, as it may at room temperature. The small cell's value is 30% higher, so the large one's may not have converged. It has a moment only in r²SCAN, and r²SCAN tends to overstate metals' moments. In r²SCAN the program warns that the defect's disturbance fills the supercell.", "r²SCAN": 1250.0, "PBEsol": 945.0, "RPBE": 968.0}, {"member": "MoSi2: O bound to a vacancy on the Mo site", "note": "Defects add very much in this crystal, as they do in semimetals. The value is only the slope at vanishing concentration, with the pure, cold crystal's Fermi level. A whole at.% would shift and blur the bands, and may add far less, as it may at room temperature.", "r²SCAN": 85.9, "PBEsol": 89.5, "RPBE": 88.8, "LAK": 84.6}, {"member": "MoSi2: O bound to a vacancy on the Si site", "note": "Defects add very much in this crystal, as they do in semimetals. The value is only the slope at vanishing concentration, with the pure, cold crystal's Fermi level. A whole at.% would shift and blur the bands, and may add far less, as it may at room temperature. The small cell's value is 46% higher, so the large one's may not have converged. In r²SCAN, PBEsol, RPBE and LAK the program warns that the defect's disturbance fills the supercell.", "r²SCAN": 124.0, "PBEsol": 104.0, "RPBE": 111.0, "LAK": 160.0}, {"member": "Al3Nb: O bound to a vacancy on the Al site 2b", "note": "Its final runs have a smearing of 0.03 eV, in place of our usual 0.1, unless this note says otherwise. Defects add very much in this crystal, as they do in semimetals. The value is only the slope at vanishing concentration, with the pure, cold crystal's Fermi level. A whole at.% would shift and blur the bands, and may add far less, as it may at room temperature.", "r²SCAN": 585.0, "PBEsol": 494.0, "RPBE": 479.0, "LAK": 593.0}, {"member": "Al3Nb: O bound to a vacancy on the Al site 4d", "note": "Its final runs have a smearing of 0.03 eV, in place of our usual 0.1, unless this note says otherwise. Defects add very much in this crystal, as they do in semimetals. The value is only the slope at vanishing concentration, with the pure, cold crystal's Fermi level. A whole at.% would shift and blur the bands, and may add far less, as it may at room temperature.", "r²SCAN": 200.0, "PBEsol": 175.0, "RPBE": 171.0, "LAK": 213.0}, {"member": "Al3Nb: O bound to a vacancy on the Nb site", "note": "Its final runs have a smearing of 0.03 eV, in place of our usual 0.1, unless this note says otherwise. Defects add very much in this crystal, as they do in semimetals. The value is only the slope at vanishing concentration, with the pure, cold crystal's Fermi level. A whole at.% would shift and blur the bands, and may add far less, as it may at room temperature.", "r²SCAN": 98.7, "PBEsol": 91.2, "RPBE": 102.0, "LAK": 119.0}, {"member": "RhSi: O bound to a vacancy on the Rh site", "note": "Defects add very much in this crystal, as they do in semimetals. The value is only the slope at vanishing concentration, with the pure, cold crystal's Fermi level. A whole at.% would shift and blur the bands, and may add far less, as it may at room temperature.", "r²SCAN": 157.0, "PBEsol": 157.0, "RPBE": 164.0, "LAK": 163.0}, {"member": "RhSi: O bound to a vacancy on the Si site", "note": "Defects add very much in this crystal, as they do in semimetals. The value is only the slope at vanishing concentration, with the pure, cold crystal's Fermi level. A whole at.% would shift and blur the bands, and may add far less, as it may at room temperature.", "r²SCAN": 310.0, "PBEsol": 310.0, "RPBE": 318.0, "LAK": 312.0}, {"member": "TiSi: O bound to a vacancy on the Si site", "note": "Defects add very much in this crystal, as they do in semimetals. The value is only the slope at vanishing concentration, with the pure, cold crystal's Fermi level. A whole at.% would shift and blur the bands, and may add far less, as it may at room temperature.", "r²SCAN": 34.3, "PBEsol": 33.8, "RPBE": 34.3, "LAK": 35.4}, {"member": "TiSi: O bound to a vacancy on the Ti site", "note": "Defects add very much in this crystal, as they do in semimetals. The value is only the slope at vanishing concentration, with the pure, cold crystal's Fermi level. A whole at.% would shift and blur the bands, and may add far less, as it may at room temperature.", "r²SCAN": 117.0, "PBEsol": 108.0, "RPBE": 112.0, "LAK": 119.0}, {"member": "VSi2: O bound to a vacancy on the Si site", "note": "Defects add very much in this crystal, as they do in semimetals. The value is only the slope at vanishing concentration, with the pure, cold crystal's Fermi level. A whole at.% would shift and blur the bands, and may add far less, as it may at room temperature.", "r²SCAN": 67.7, "PBEsol": 59.8, "RPBE": 62.6, "LAK": 74.2}, {"member": "VSi2: O bound to a vacancy on the V site", "note": "Defects add very much in this crystal, as they do in semimetals. The value is only the slope at vanishing concentration, with the pure, cold crystal's Fermi level. A whole at.% would shift and blur the bands, and may add far less, as it may at room temperature.", "r²SCAN": 78.0, "PBEsol": 71.6, "RPBE": 74.4, "LAK": 82.1}, {"member": "WSi2: O bound to a vacancy on the Si site", "note": "Defects add very much in this crystal, as they do in semimetals. The value is only the slope at vanishing concentration, with the pure, cold crystal's Fermi level. A whole at.% would shift and blur the bands, and may add far less, as it may at room temperature. The small cell's value is 38% higher, so the large one's may not have converged. In r²SCAN, PBEsol, RPBE and LAK the program warns that the defect's disturbance fills the supercell.", "r²SCAN": 71.7, "PBEsol": 66.0, "RPBE": 67.9, "LAK": 75.4}, {"member": "WSi2: O bound to a vacancy on the W site", "note": "Defects add very much in this crystal, as they do in semimetals. The value is only the slope at vanishing concentration, with the pure, cold crystal's Fermi level. A whole at.% would shift and blur the bands, and may add far less, as it may at room temperature.", "r²SCAN": 69.7, "PBEsol": 72.0, "RPBE": 70.9, "LAK": 67.9}, {"member": "Al3Ta: O bound to a vacancy on the Al site 2b", "note": "Defects add very much in this crystal, as they do in semimetals. The value is only the slope at vanishing concentration, with the pure, cold crystal's Fermi level. A whole at.% would shift and blur the bands, and may add far less, as it may at room temperature. Spin–orbit coupling, which these values lack, raises the small cell's by 39%. In r²SCAN it lies 0.3 eV above two separate defects, O bound to a vacancy on the Ta site and Ta on the Al site 2b, so it's probably only metastable against parting into those.", "r²SCAN": 281.0, "PBEsol": 224.0, "RPBE": 173.0, "LAK": 187.0}, {"member": "Al3Ta: O bound to a vacancy on the Al site 4d", "note": "Defects add very much in this crystal, as they do in semimetals. The value is only the slope at vanishing concentration, with the pure, cold crystal's Fermi level. A whole at.% would shift and blur the bands, and may add far less, as it may at room temperature. Spin–orbit coupling, which these values lack, raises the small cell's by 43%.", "r²SCAN": 95.9, "PBEsol": 77.4, "RPBE": 64.8, "LAK": 70.3}, {"member": "Al3Ta: O bound to a vacancy on the Ta site", "note": "Defects add very much in this crystal, as they do in semimetals. The value is only the slope at vanishing concentration, with the pure, cold crystal's Fermi level. A whole at.% would shift and blur the bands, and may add far less, as it may at room temperature. Spin–orbit coupling, which these values lack, raises the small cell's by 139%.", "r²SCAN": 83.4, "PBEsol": 74.8, "RPBE": 84.5, "LAK": 89.5}, {"member": "Al3V: O bound to a vacancy on the Al site 2b", "note": "Its final runs have a smearing of 0.03 eV, in place of our usual 0.1, unless this note says otherwise. Defects add very much in this crystal, as they do in semimetals. The value is only the slope at vanishing concentration, with the pure, cold crystal's Fermi level. A whole at.% would shift and blur the bands, and may add far less, as it may at room temperature. It has a moment only in r²SCAN, and r²SCAN tends to overstate metals' moments.", "r²SCAN": 390.0, "PBEsol": 375.0, "RPBE": 396.0}, {"member": "Al3V: O bound to a vacancy on the Al site 4d", "note": "Its final runs have a smearing of 0.03 eV, in place of our usual 0.1, unless this note says otherwise. Defects add very much in this crystal, as they do in semimetals. The value is only the slope at vanishing concentration, with the pure, cold crystal's Fermi level. A whole at.% would shift and blur the bands, and may add far less, as it may at room temperature. It has a moment only in r²SCAN and RPBE, and r²SCAN tends to overstate metals' moments. In r²SCAN the program warns that the defect's disturbance fills the supercell.", "r²SCAN": 544.0, "PBEsol": 190.0, "RPBE": 286.0}, {"member": "Al3V: O bound to a vacancy on the V site", "note": "Its final runs have a smearing of 0.03 eV, in place of our usual 0.1, unless this note says otherwise. Defects add very much in this crystal, as they do in semimetals. The value is only the slope at vanishing concentration, with the pure, cold crystal's Fermi level. A whole at.% would shift and blur the bands, and may add far less, as it may at room temperature.", "r²SCAN": 134.0, "PBEsol": 106.0, "RPBE": 127.0, "LAK": 156.0}, {"member": "Al5W: O bound to a vacancy on the Al site 6g", "note": "Defects add very much in this crystal, as they do in semimetals. The value is only the slope at vanishing concentration, with the pure, cold crystal's Fermi level. A whole at.% would shift and blur the bands, and may add far less, as it may at room temperature.", "r²SCAN": 19.8, "PBEsol": 20.2, "RPBE": 20.2, "LAK": 19.7}, {"member": "Al5W: O bound to a vacancy on the W site", "note": "Defects add very much in this crystal, as they do in semimetals. The value is only the slope at vanishing concentration, with the pure, cold crystal's Fermi level. A whole at.% would shift and blur the bands, and may add far less, as it may at room temperature.", "r²SCAN": 118.0, "PBEsol": 119.0, "RPBE": 122.0, "LAK": 116.0}, {"member": "Al5W: O in a hole 2.2 Å from a vacancy on the Al site 2d", "note": "Defects add very much in this crystal, as they do in semimetals. The value is only the slope at vanishing concentration, with the pure, cold crystal's Fermi level. A whole at.% would shift and blur the bands, and may add far less, as it may at room temperature. In r²SCAN it lies 0.9 eV above two separate defects, O between the sites and a vacancy on the Al site 2d, so it's probably only metastable against parting into those.", "r²SCAN": 51.3, "PBEsol": 53.2, "RPBE": 53.6, "LAK": 49.6}, {"member": "Al5W: O in a hole 2.4 Å from a vacancy on the Al site 2b", "note": "Defects add very much in this crystal, as they do in semimetals. The value is only the slope at vanishing concentration, with the pure, cold crystal's Fermi level. A whole at.% would shift and blur the bands, and may add far less, as it may at room temperature.", "r²SCAN": 27.8, "PBEsol": 28.8, "RPBE": 29.5, "LAK": 27.9}, {"member": "Al6Re: O beside a vacancy on the Al site 8e", "note": "Defects add very much in this crystal, as they do in semimetals. The value is only the slope at vanishing concentration, with the pure, cold crystal's Fermi level. A whole at.% would shift and blur the bands, and may add far less, as it may at room temperature. In r²SCAN it lies 0.2 eV above two separate defects, O between the sites and a vacancy on the Al site 8e, so it's probably only metastable against parting into those.", "r²SCAN": 61.6, "PBEsol": 61.3, "RPBE": 63.3, "LAK": 62.7}, {"member": "Al6Re: O beside a vacancy on the Al site 8f", "note": "Defects add very much in this crystal, as they do in semimetals. The value is only the slope at vanishing concentration, with the pure, cold crystal's Fermi level. A whole at.% would shift and blur the bands, and may add far less, as it may at room temperature. In r²SCAN it's only metastable, since the same atoms are 0.10 eV lower as a pair: O in a hole 3.1 Å from a vacancy on the Al site 8f.", "r²SCAN": 65.8, "PBEsol": 65.7, "RPBE": 67.5, "LAK": 67.1}, {"member": "Al6Re: O beside a vacancy on the Re site", "note": "Defects add very much in this crystal, as they do in semimetals. The value is only the slope at vanishing concentration, with the pure, cold crystal's Fermi level. A whole at.% would shift and blur the bands, and may add far less, as it may at room temperature. In r²SCAN it lies 0.3 eV above two separate defects, O between the sites and a vacancy on the Re site, so it's probably only metastable against parting into those.", "r²SCAN": 133.0, "PBEsol": 135.0, "RPBE": 142.0, "LAK": 136.0}, {"member": "Al6Re: O in a hole 3.2 Å from a vacancy on the Al site 8g", "note": "Defects add very much in this crystal, as they do in semimetals. The value is only the slope at vanishing concentration, with the pure, cold crystal's Fermi level. A whole at.% would shift and blur the bands, and may add far less, as it may at room temperature.", "r²SCAN": 69.8, "PBEsol": 65.9, "RPBE": 65.8, "LAK": 69.4}, {"member": "Al8Mo3: O bound to a vacancy on the Al site 4i (number 1)", "note": "Defects add very much in this crystal, as they do in semimetals. The value is only the slope at vanishing concentration, with the pure, cold crystal's Fermi level. A whole at.% would shift and blur the bands, and may add far less, as it may at room temperature. The small cell's value is 15% lower, so the large one's may not have converged.", "r²SCAN": 4970.0, "PBEsol": 4010.0, "RPBE": 4340.0, "LAK": 7460.0}, {"member": "Al8Mo3: O bound to a vacancy on the Al site 4i (number 2)", "note": "Defects add very much in this crystal, as they do in semimetals. The value is only the slope at vanishing concentration, with the pure, cold crystal's Fermi level. A whole at.% would shift and blur the bands, and may add far less, as it may at room temperature. The small cell's value is 87% higher, so the large one's may not have converged. In r²SCAN, PBEsol, RPBE and LAK the program warns that the defect's disturbance fills the supercell.", "r²SCAN": 3670.0, "PBEsol": 3740.0, "RPBE": 3990.0, "LAK": 3950.0}, {"member": "Al8Mo3: O bound to a vacancy on the Al site 4i (number 3)", "note": "Defects add very much in this crystal, as they do in semimetals. The value is only the slope at vanishing concentration, with the pure, cold crystal's Fermi level. A whole at.% would shift and blur the bands, and may add far less, as it may at room temperature. The small cell's value is 39% lower, so the large one's may not have converged. In r²SCAN, PBEsol and RPBE the program warns that the defect's disturbance fills the supercell.", "r²SCAN": 2270.0, "PBEsol": 1840.0, "RPBE": 2070.0, "LAK": 3640.0}, {"member": "Al8Mo3: O bound to a vacancy on the Al site 4i (number 4)", "note": "Defects add very much in this crystal, as they do in semimetals. The value is only the slope at vanishing concentration, with the pure, cold crystal's Fermi level. A whole at.% would shift and blur the bands, and may add far less, as it may at room temperature. The small cell's value is 101% higher, so the large one's may not have converged. In r²SCAN, PBEsol, RPBE and LAK the program warns that the defect's disturbance fills the supercell. In PBEsol the sum over the host's states may be over 5% off, by the program's own estimate.", "r²SCAN": 4130.0, "PBEsol": 4380.0, "RPBE": 4770.0, "LAK": 4640.0}, {"member": "Al8Mo3: O bound to a vacancy on the Mo site 2a", "note": "Defects add very much in this crystal, as they do in semimetals. The value is only the slope at vanishing concentration, with the pure, cold crystal's Fermi level. A whole at.% would shift and blur the bands, and may add far less, as it may at room temperature.", "r²SCAN": 321.0, "PBEsol": 326.0, "RPBE": 323.0, "LAK": 314.0}, {"member": "Al8Mo3: O bound to a vacancy on the Mo site 4i", "note": "Defects add very much in this crystal, as they do in semimetals. The value is only the slope at vanishing concentration, with the pure, cold crystal's Fermi level. A whole at.% would shift and blur the bands, and may add far less, as it may at room temperature. The small cell's value is 85% lower, so the large one's may not have converged. In r²SCAN, PBEsol, RPBE and LAK the program warns that the defect's disturbance fills the supercell.", "r²SCAN": 14100.0, "PBEsol": 15300.0, "RPBE": 16200.0, "LAK": 16000.0}, {"member": "FeSi2 (α phase, with no vacancies): O begun on the Si site, with a host atom displaced"}, {"member": "FeSi2 (α phase, with no vacancies): O beside a vacancy on the Fe site"}, {"member": "HfSi: O bound to a vacancy on the Hf site", "note": "Defects add very much in this crystal, as they do in semimetals. The value is only the slope at vanishing concentration, with the pure, cold crystal's Fermi level. A whole at.% would shift and blur the bands, and may add far less, as it may at room temperature. Spin–orbit coupling, which these values lack, raises the small cell's by 46%.", "r²SCAN": 116.0, "PBEsol": 110.0, "RPBE": 115.0, "LAK": 120.0}, {"member": "HfSi: O bound to a vacancy on the Si site", "note": "Defects add very much in this crystal, as they do in semimetals. The value is only the slope at vanishing concentration, with the pure, cold crystal's Fermi level. A whole at.% would shift and blur the bands, and may add far less, as it may at room temperature. Spin–orbit coupling, which these values lack, raises the small cell's by 40%.", "r²SCAN": 39.5, "PBEsol": 38.6, "RPBE": 40.8, "LAK": 43.2}, {"member": "PtAl: O bound to a vacancy on the Al site", "note": "Defects add very much in this crystal, as they do in semimetals. The value is only the slope at vanishing concentration, with the pure, cold crystal's Fermi level. A whole at.% would shift and blur the bands, and may add far less, as it may at room temperature. Spin–orbit coupling, which these values lack, raises the small cell's by 15%. In r²SCAN it's only metastable, since the same atoms are 1.19 eV lower as a pair: O at a vacancy of Pt, near Pt on the Al site.", "r²SCAN": 140.0, "PBEsol": 140.0, "RPBE": 129.0, "LAK": 144.0}, {"member": "PtAl: O bound to a vacancy on the Pt site", "note": "Defects add very much in this crystal, as they do in semimetals. The value is only the slope at vanishing concentration, with the pure, cold crystal's Fermi level. A whole at.% would shift and blur the bands, and may add far less, as it may at room temperature.", "r²SCAN": 185.0, "PBEsol": 187.0, "RPBE": 131.0, "LAK": 191.0}, {"member": "RhSi (B20): O bound to a vacancy on the Rh site", "note": "Defects add very much in this crystal, as they do in semimetals. The value is only the slope at vanishing concentration, with the pure, cold crystal's Fermi level. A whole at.% would shift and blur the bands, and may add far less, as it may at room temperature.", "r²SCAN": 388.0, "PBEsol": 392.0, "RPBE": 370.0, "LAK": 385.0}, {"member": "RhSi (B20): O bound to a vacancy on the Si site", "note": "Defects add very much in this crystal, as they do in semimetals. The value is only the slope at vanishing concentration, with the pure, cold crystal's Fermi level. A whole at.% would shift and blur the bands, and may add far less, as it may at room temperature.", "r²SCAN": 530.0, "PBEsol": 534.0, "RPBE": 486.0, "LAK": 523.0}, {"member": "Ti3Al: O bound to a vacancy on the Ti site"}, {"member": "Ti5Si3: O beside a vacancy on the Ti site 4d", "note": "Defects add very much in this crystal, as they do in semimetals. The value is only the slope at vanishing concentration, with the pure, cold crystal's Fermi level. A whole at.% would shift and blur the bands, and may add far less, as it may at room temperature. In r²SCAN it's only metastable, since the same atoms are 0.21 eV lower as a pair: O at a vacancy of Si, near Si on the Ti site 4d.", "r²SCAN": 120.0, "PBEsol": 115.0, "RPBE": 119.0, "LAK": 122.0}, {"member": "Ti5Si3: O bound to a vacancy on the Ti site 6g", "note": "Defects add very much in this crystal, as they do in semimetals. The value is only the slope at vanishing concentration, with the pure, cold crystal's Fermi level. A whole at.% would shift and blur the bands, and may add far less, as it may at room temperature.", "r²SCAN": 77.0, "PBEsol": 75.0, "RPBE": 77.4, "LAK": 78.5}, {"member": "Ti5Si3: O off the middle of the Si site", "note": "Defects add very much in this crystal, as they do in semimetals. The value is only the slope at vanishing concentration, with the pure, cold crystal's Fermi level. A whole at.% would shift and blur the bands, and may add far less, as it may at room temperature. In r²SCAN it lies 0.8 eV above two separate defects, O between the sites and a vacancy on the Si site, so it's probably only metastable against parting into those.", "r²SCAN": 50.9, "PBEsol": 47.8, "RPBE": 50.2, "LAK": 52.6}]}]}